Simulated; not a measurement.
{"formula": "Ba3OsO7", "space_group": "P4/mbm", "property": "effective masses", "method": {"name": "r²SCAN without spin–orbit coupling or phonons, as the bare bands' conductivity masses, averaged over each edge's carriers at 300 K", "program": "The DFT code and BoltzTraP2 26.3.1", "known_error": "We have no test on the edges of a gap that may lie between d levels, whose masses depend strongly on the functional."}, "notes": ["A carrier's mass is the harmonic mean over directions.", "The distance to the next band is the least at one k-point, among the states within 0.1 eV of the edge.", "Spin–orbit coupling on its heavy atoms can change the masses markedly."], "caution": "Some of these results are doubtful; see the notes after them.", "values": {"electron_mass_mₑ": 2.1, "electron_masses_by_direction_mₑ": {"in the ab plane": 1.8, "along c": 3.3}, "electron_density_of_states_mass_mₑ": 2.0, "effective_density_of_conduction_states_at_300_K_per_cm3": 7e+19, "conduction_bottom_at": "Z", "distance_to_the_next_conduction_band_eV": 0.06, "hole_mass_mₑ": 1.6, "hole_masses_by_direction_mₑ": {"in the ab plane": 1.7, "along c": 1.6}, "hole_density_of_states_mass_mₑ": 5.2, "effective_density_of_valence_states_at_300_K_per_cm3": 3e+20, "valence_top_at": "Γ", "distance_to_the_next_valence_band_eV": 0.0}, "structure": {"cell": {"a": 7.83, "c": 5.696}, "sites": [["Ba", "2a", 0, 0, 0], ["Ba", "4h", 0.1849, 0.6849, 0.5], ["Os", "2d", 0, 0.5, 0], ["O", "2b", 0, 0, 0.5], ["O", "4g", 0.1669, 0.6669, 0], ["O", "8k", 0.3836, 0.8836, 0.2319]], "relaxed_in": "r²SCAN", "starting_structure": "a calculated one from the Alexandria database"}, "ground_state": {"method": "r²SCAN", "program": "dft", "energy_above_hull_meV_per_atom": 33, "magnetic_order": "none"}, "notes_on_the_results": {"notes": ["Two bands meet at the valence top, to within 5 meV.", "The gap of these bands, 0.44 eV, is well under HSE06's with spin–orbit coupling, 1.02, but HSE06 can overstate the gaps of such compounds, so either may be the nearer.", "The remaining notes are on the crystal's structure and ground state.", "In r²SCAN, a gap as narrow as this crystal's is often half the real one, or less."]}, "run_times": {"this_property": ["r²SCAN single point with band energies, 6 runs (22 atoms, 72 k-points): from 8 s (bands at 134 k-points) to 49 s (bands at 320 k-points) on 16 vCPUs, summing to 2.0 min.", "r²SCAN single point with band energies (22 atoms, 72 k-points, bands at 1 k-point): 16 s on 4 vCPUs (Intel Xeon).", "BoltzTraP2, band interpolation and Boltzmann transport (22 atoms, 12 bands, 636 irreducible k-points): 11 s on 4 vCPUs (Intel Xeon).", "Together these used 34 vCPU-minutes."]}}